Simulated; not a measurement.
{"reaction": "HfCl4(CO) → HfCl4 + CO", "what": "Loss of CO from carbonyltetrachlorohafnium as a neutral molecule, in the gas", "ligands": {"CO": "carbonyl"}, "about": "Each species is calculated as one uncharged molecule in vacuum, in its lowest form found, whatever its form in a real solid, liquid or vapour. Molecules are chosen to fill series, and some have never been made.", "series": ["Loss of CO from MCl4(CO) as a neutral molecule, in the gas", "Loss of L from HfCl4L as a neutral molecule, in the gas", "Loss of CO from Hf(CO)Z4 as a neutral molecule, in the gas"], "method": {"program": "The DFT code, in Gaussian basis sets, with all electrons and scalar relativity (X2C).", "structures": "Shapes, conformers and spins were searched with the learned potential OrbMol-v2. The lowest few of each spin were then relaxed in PBE0-D3(BJ), which also gave the harmonic vibrations. That used x2c-TZVPPall on C and H, and the energies' basis on other atoms.", "energies": "Single points on those structures, each with a search for lower electronic states, in x2c-TZVPPall (quadruple zeta from K on) with added diffuse functions, and with no counterpoise correction. Open shells are unrestricted, and so is a singlet where that lowers it. Each species has the spin that is lowest in ωB97M-V, which is the main method. ωB97M(2) is a double hybrid.", "CCSD(T)": "On restricted Hartree–Fock orbitals, in x2c-TZVPPall, plus MP2's change on going to x2c-QZVPPall with added diffuse functions. Hf to Hg instead have cc-pwCVTZ-PP and cc-pwCVQZ-PP, with core potentials. The valence is correlated, with any shells just under it, and the rest is frozen. It isn't extrapolated to a complete basis.", "thermal_terms": "An ideal gas at 1 bar, of rigid rotors with PBE0-D3(BJ)'s unscaled harmonic vibrations. The entropy of modes under about 100 cm⁻¹ is damped by Grimme's formula. Only one conformer counts, so entropies and free energies of floppy molecules are rough. All the methods share these terms, and the spin–orbit shift.", "charges_and_bond_orders": "Intrinsic charges and spin populations come from the DFT code's own form of intrinsic atomic orbitals, and bond orders are Wiberg–Mayer indices in similar orbitals.", "spin_orbit_coupling": "Its shift is that of self-consistent two-component PBE0, in a triple-zeta basis with spin–orbit core potentials on heavy atoms. A light degenerate radical has its first-order lowering instead, and a free F, Cl or Br atom has its hydride's shift plus that lowering (an atom's from the DFT code's built-in PBE atom)."}, "check_against_measurements": "This reaction counts as unchecked, as the check had too few cases like it. On 25 measured binding enthalpies of neutral ligands (mostly CO on transition metals, and amines and ethers on group 13), ωB97M-V is off by a mean of 13 kJ/mol (12%), and misses the marks that were set beforehand.", "check_of_the_search": "Of 139 random reactions that were searched again, with 2.5 times the effort and other random starts, 0 of 263 species and 2 of 32 saddles came out over 4 kJ/mol lower. The largest fall in a barrier was 41 kJ/mol (13%). The reaction enthalpies moved by a mean of 0.1 kJ/mol (0.04%). That leaves out 1 whose repeat hadn't ended.", "products_less_reactants": {"enthalpy_at_298_K_kJ_per_mol": {"ωB97M-V": 20.3, "PBE0-D3(BJ)": 25.7, "r²SCAN-D4": 26.1, "ωB97M(2)": 23.4, "CCSD(T)": 19.5}, "agreement": "The 5 values agree on its sign. They span 7 kJ/mol, or 33% of ωB97M-V's.", "its_parts_kJ_per_mol": {"ωB97M-V electronic energy": 25.4, "spin–orbit shift": -0.2, "PBE0-D3(BJ) zero-point energy": -5.5, "heating to 298 K": 0.6}, "PBE0-D3(BJ)_entropy_at_298_K_J_per_mol_K": 130, "ωB97M-V_Gibbs_energy_at_1_bar_kJ_per_mol": {"298 K": -18, "500 K": -46, "700 K": -73}, "D3(BJ)_dispersion's_part_of_PBE0's_value_kJ_per_mol": 8.3}, "the_broken_bond_in_PBE0-D3(BJ)": {"ligand": "CO", "distances_Å": {"Hf–C": 2.542}, "bond_order": 0.3, "relaxed_force_constant_N_per_m": 40, "ligand's_intrinsic_charge_e": 0.12, "ligand's_Bader_charge_e": 0.01, "electronic_energy_to_part_the_unrelaxed_fragments_kJ_per_mol": 46, "their_relaxation_afterwards_kJ_per_mol": {"the rest": -15, "the ligand": 0}}, "ceilings_on_the_rate": {"method": "A rough ceiling, as no path was searched: the equilibrium constant, times the rate at which the two products would rejoin if every collision of hard spheres 5 Å across did so, and at most kT/h. A barrier to rejoining, a change of spin or the need to line up makes the real rate lower, perhaps by powers of ten. It's the forward rate alone, in the high-pressure limit, so a small molecule at a reactor's pressure can be far slower, and a surface far faster. The rates aren't checked against measurements, and an error of 10 kJ/mol changes one 8-fold at 300 °C. The methods share their entropies, whose error can be tenfold too, and isn't in the spread.", "200 °C": "In every method it's at the cap that kT/h sets, 10^13.0 per s, so the energies don't limit it.", "300 °C": "In every method it's at the cap that kT/h sets, 10^13.1 per s, so the energies don't limit it.", "400 °C": "In every method it's at the cap that kT/h sets, 10^13.1 per s, so the energies don't limit it."}, "species": [{"species": "HfCl4(CO)", "name": "carbonyltetrachlorohafnium", "formula": "CCl4HfO", "spin": "singlet", "starts_relaxed": {"by the learned potential": 32, "by DFT, until clearly higher": 6}, "in_PBE0-D3(BJ)": {"bonds_to_the_centre": [{"ligand": "Cl", "count": 3, "distances_Å": {"Hf–Cl": 2.329}, "bond_order": 1.0, "relaxed_force_constant_N_per_m": 226, "ligand's_intrinsic_charge_e": -0.32}, {"ligand": "Cl", "count": 1, "distances_Å": {"Hf–Cl": 2.313}, "bond_order": 1.05, "relaxed_force_constant_N_per_m": 250, "ligand's_intrinsic_charge_e": -0.31}, {"ligand": "CO", "count": 1, "distances_Å": {"Hf–C": 2.542}, "bond_order": 0.3, "relaxed_force_constant_N_per_m": 40, "ligand's_intrinsic_charge_e": 0.12}], "angles_degrees": {"C–Hf–Cl": [78, 180], "Cl–Hf–Cl": [102, 116]}, "centre's_charge_e": {"intrinsic": 1.16, "Bader": 2.45}, "dipole_moment_D": 2.38, "highest_filled_level_eV": -9.36, "orbital_gap_eV": 6.71, "zero_point_energy_kJ_per_mol": 31.3, "entropy_at_298_K_J_per_mol_K": 436, "strongest_harmonic_infrared_bands_[cm⁻¹,km/mol]": [[116, 4], [134, 9], [364, 24], [381, 237], [2281, 133]], "atoms_Å": "Hf 0.000 0.000 0.000; Cl 1.942 -0.286 -1.255; Cl -0.374 2.144 0.831; Cl 0.512 -1.169 1.929; Cl -1.882 -1.143 -0.759; C -0.564 1.285 -2.120; O -0.812 1.849 -3.053"}}, {"species": "HfCl4", "name": "hafnium tetrachloride", "formula": "Cl4Hf", "spin": "singlet", "starts_relaxed": {"by the learned potential": 16, "by DFT, until clearly higher": 3}, "in_PBE0-D3(BJ)": {"bonds_to_the_centre": [{"ligand": "Cl", "count": 4, "distances_Å": {"Hf–Cl": 2.302}, "bond_order": 1.08, "relaxed_force_constant_N_per_m": 263, "ligand's_intrinsic_charge_e": -0.31}], "angles_degrees": {"Cl–Hf–Cl": [109, 110]}, "centre's_charge_e": {"intrinsic": 1.23, "Bader": 2.42}, "dipole_moment_D": 0.0, "highest_filled_level_eV": -9.7, "orbital_gap_eV": 7.6, "zero_point_energy_kJ_per_mol": 12.5, "entropy_at_298_K_J_per_mol_K": 368, "strongest_harmonic_infrared_bands_[cm⁻¹,km/mol]": [[103, 8], [397, 250]], "atoms_Å": "Hf 0.000 0.000 0.000; Cl 0.549 -2.233 0.125; Cl 0.094 0.694 -2.193; Cl 1.488 1.227 1.257; Cl -2.131 0.312 0.813"}}, {"species": "CO", "name": "carbon monoxide", "formula": "CO", "smiles": "[C-]#[O+]", "spin": "singlet"}], "run_times": ["search over shapes, conformers and spins, with the learned potential OrbMol-v2, 3 runs (2 to 7 atoms): 11 to 34 s each on 4 vCPUs (AMD EPYC, Intel Xeon).", "PBE0-D3(BJ) relaxations and vibrations, in the DFT code (7 atoms): 609 s on 8 vCPUs (AMD EPYC).", "single points in four functionals, with PBE0's charges and bond orders, in the DFT code (7 atoms): 93 s on 8 vCPUs (AMD EPYC).", "PBE0-D3(BJ) relaxations and vibrations, in the DFT code, 2 runs (2 to 5 atoms): 6 to 268 s each on 4 vCPUs (AMD EPYC).", "single points in four functionals, with PBE0's charges and bond orders, in the DFT code, 2 runs (2 to 5 atoms): 9 to 47 s each on 4 vCPUs (AMD EPYC).", "PBE0 single points without and with spin–orbit coupling, in the DFT code, 3 runs (2 to 7 atoms): 3 to 26 s each on 4 vCPUs (AMD EPYC).", "CCSD(T) in a triple-zeta basis, and MP2 in a quadruple-zeta one, in the DFT code, 2 runs (5 to 7 atoms): 23 to 124 s each on 16 vCPUs (AMD EPYC, Intel Xeon).", "CCSD(T) in a triple-zeta basis, and MP2 in a quadruple-zeta one, in the DFT code (2 atoms): 3 s on 4 vCPUs (AMD EPYC).", "PBE0-D3(BJ) single points of the two unrelaxed fragments, in the DFT code (5 atoms): 18 s on 4 vCPUs (AMD EPYC)."]}